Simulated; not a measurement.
{"formula": "NaF", "space_group": "Fm-3m", "property": "the cohesive energy", "method": {"name": "diffusion Monte Carlo on cohesion, starting from the crystal as relaxed in r²SCAN", "program": "QMCPACK 4.4.0; Quantum ESPRESSO 7.5", "as_run": ["QMCPACK calculated the energy by diffusion Monte Carlo, with the nodes of LDA's orbitals, for the structure that r²SCAN relaxed, and moved no atom."], "by_quantity": ["cohesive energy: diffusion Monte Carlo"], "in_general": "Fixed-node diffusion Monte Carlo on LDA's orbitals with ccECP pseudopotentials, extrapolated from two supercells and two time steps, without vibrations or spin–orbit coupling. In our tests this set-up missed twelve simple crystals' measurements without zero-point energy (Goldzak et al., 2022) by 0.05 eV per atom on average and 0.12 at most. r²SCAN's average was 0.06. This set-up missed some compounds of Ti or later groups' metals by up to 0.8. Quantum ESPRESSO gives the crystal's orbitals and size corrections, and QMCPACK its energy. The free atoms are QMCPACK's on PySCF's orbitals, or PySCF's alone for H, Li, Be, Na and Mg. Our own scripts extrapolate the energies.", "caveats": ["The error is that of the walks' statistics and of the extrapolation from two supercells to an endless crystal, with an allowance for the fixed nodes and the pseudopotentials. That allowance, 0.06 eV per atom, mostly cancels between two forms of one formula. But a run scatters by about 0.02, or about its statistical error where that is larger, and such scatter doesn't cancel."]}, "notes": ["QMCPACK calculated the energy by diffusion Monte Carlo, with the nodes of LDA's orbitals, for the structure that r²SCAN relaxed, and moved no atom.", "The error is that of the walks' statistics and of the extrapolation from two supercells to an endless crystal, with an allowance for the fixed nodes and the pseudopotentials. That allowance, 0.06 eV per atom, mostly cancels between two forms of one formula. But a run scatters by about 0.02, or about its statistical error where that is larger, and such scatter doesn't cancel. The statistical error is a chosen aim, which longer walks would lower."], "structure": {"cell": {"a": 4.594}, "sites": [["Na", "4a", 0, 0, 0], ["F", "4b", 0.5, 0.5, 0.5]], "relaxed_in": "r²SCAN", "starting_structure": "a measured one from the Crystallography Open Database"}, "values": {"cohesive_energy_by_diffusion_Monte_Carlo_in_eV_per_atom": 3.96, "correction_by_diffusion_Monte_Carlo_to_the_cohesive_energy_in_eV_per_atom": 0.03}, "notes_on_the_results": {"notes": ["Cohesive energy by diffusion Monte Carlo: 3.96 ± 0.08 eV per atom, from free atoms with the same pseudopotentials, without zero-point motion.", "r²SCAN itself gives 3.93 eV per atom, so the correction by diffusion Monte Carlo is 0.03 ± 0.08.", "The walks were in supercells of 16 and 60 atoms at a time step of 0.025 Ha⁻¹, and in the smaller at 0.05 too. Their cohesive energies were first corrected in LDA, by +0.000 and −0.001 eV per atom for their k-points, and by −0.308 and −0.082 for their size, after Kwee, Zhang and Krakauer (2008). The extrapolation to an endless crystal then changes the larger's by +0.033, and that to no time step by −0.066. The walks' statistics alone give an error of 0.015."], "on_the_method": {"uncertainty_of_the_calculation": {"cohesive energy": "0.08 eV per atom"}}}, "run_times": {"this_calculation": ["Quantum ESPRESSO, LDA ground states without and with the KZK finite-size correction (2 atoms, 8×8×8 k-mesh, 480 Ry cutoff): 16 s on 16 vCPUs (AMD EPYC)."]}}